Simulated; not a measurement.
{"formula": "Na2Tl2OsO6", "space_group": "C2/m", "property": "Bader charges", "method": {"name": "r²SCAN, with Bader's analysis of the density", "program": "our DFT code", "known_error": "In our tests on over 100 crystals, our DFT code's and VASP's mean charges of an element differed by 0.01 e in the median, and by about 0.3 e at most, in perchlorates, where our DFT code's match a calculation with all the electrons."}, "notes": ["Sites are numbered by element in the order of the structure's list, and are given only where an element's atoms differ by 0.05 e or more.", "A Bader charge is not an oxidation state: in a salt it's usually smaller, and in an alloy it also counts how the atoms share the space.", "Our own script averages the atoms' charges, and gives any maximum of the density on a bond between two like atoms of a non-metal or metalloid to those atoms.", "The values leave out spin–orbit coupling.", "The remaining notes are on the crystal's structure and ground state.", "The ground state's two gaps alone don't show whether spin–orbit coupling has inverted the bands."], "caution": "The crystal's structure or ground state is in some doubt; see the notes after the results.", "structure": {"cell": {"a": 5.852, "b": 9.766, "c": 6.213, "beta": 105.82}, "sites": [["Na", "4g", 0, 0.3412, 0], ["Tl", "4h", 0, 0.1732, 0.5], ["Os", "2a", 0, 0, 0], ["O", "4i", 0.1972, 0, 0.801], ["O", "8j", 0.1862, 0.1349, 0.1714]], "relaxed_in": "r²SCAN", "starting_structure": "a calculated one from the Alexandria database"}, "values": {"mean_charges_e": {"Na": 0.89, "Tl": 0.85, "Os": 2.84, "O": -1.05}, "charges_of_unlike_sites_e": {"O1": -1.09, "O2": -1.04}, "mean_basin_volumes_Å3": {"Na": 8.2, "Tl": 25.6, "Os": 9.2, "O": 15.1}}, "ground_state": {"method": "r²SCAN", "program": "our DFT code", "energy_above_hull_meV_per_atom": 35, "magnetic_order": "none"}, "notes_on_the_results": {"notes": ["The remaining notes are on the crystal's structure and ground state.", "In r²SCAN, a gap as narrow as this crystal's is often half the real one, or less."]}, "run_times": {"this_property": ["Our DFT code, r²SCAN single point with Bader charges (11 atoms, 245 k-points): 31 s on 4 vCPUs (Intel Xeon)."]}}